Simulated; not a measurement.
{"material": "amorphous SiO₂/largely crystalline HfO₂ with an oxide layer of 50% Sc and 50% Sr", "family": "dipole layers between amorphous silica and largely crystalline hafnia", "design": {"dopant": "Sr", "codopant": "Sc", "share": 50}, "added_cations_1e14_per_cm2": {"Sc": 3.63, "Sr": 3.63}, "method": "Learned potentials made this structure. NEP89 quenched the two films, and PET-MAD relaxed them, and then, with every mass set to 25 u, melted the middle of the stack at 5000 K, held it at 3200 K for 4.5 ps, cooled it to 1400 K in 9 ps and then to 100 K, and relaxed it. r²SCAN at 500 eV (PAW, Γ point, dipole correction) then relaxed it for up to 12 steps, towards 0.12 eV/Å. Atoms tagged 0 stayed where the potentials put them, and those tagged 2 moved as one body. The undoped stacks' and crystalline oxides' values were calculated beforehand in the DFT code, with the same PAW files. A threshold shift is the vacuum step of a blank, which is the same stack with a layer of HfO₂, less this stack's.", "check_against_measurements": "This method missed its check: for six elements, differences between mean shifts were 0.32 V off, where 0.25 was allowed and predicting no change gives 0.44. That supports a large change's direction, and not its size. The other quantities are unchecked. Measured with Sc alone, in other stacks: −0.05 V for a whole film of its oxide, with fixed charge taken out (Adachi et al., ECS Transactions 11(4), 157, 2007). Measured with Sr alone, in other stacks: the most negative of five caps of unknown dose (Kirsch et al., Applied Physics Letters, 2008), whose shifts were 0.25 to 0.6 V in size (Sivasubramani et al., VLSI Symposium 2007).", "limits": "There is no silicon channel, gate metal or fixed charge, and the layer was put at the interface by hand. The potentials have no explicit long-range electrostatics. PET-MAD's energies favour large dipoles more than r²SCAN's do, so it probably exaggerates differences between layers. The slab's free faces can set its gap. The melt's height is fixed by an assumed volume for each oxide, which the added thickness mostly repeats.", "note": "This is one small glass. Its step scatters from glass to glass by 0.6 to 1.2 V, depending on the layer, so only the mean of many is a prediction. A state's shares are as the DFT code divides it among the atoms, and another division would give other shares.", "zero_of_the_shifts": "The blank only adds HfO₂ to HfO₂, which should shift nothing, yet its vacuum step lies 0.26 ± 0.05 V from that of the stack with no layer, for an unknown cause. So the zero of these shifts is unsure by about that much, and those from the blank were mostly more negative than the measured ones.", "threshold_shift_of_all_cells_V": {"mean": -0.715, "standard_error": 0.079, "cells": 128, "mean_from_the_stack_with_no_layer": -0.45}, "r2SCAN": {"vacuum_step_hafnia_less_silica_eV": -1.144, "slab_gap_eV": 3.804, "highest_filled_state_shares": {"O": 0.95, "Si": 0.0, "Hf": 0.04, "Sc": 0.0, "Sr": 0.0}, "lowest_empty_state_shares": {"O": 0.39, "Si": 0.0, "Hf": 0.61, "Sc": 0.0, "Sr": 0.0}, "threshold_shift_V": -0.546, "largest_force_left_eV_per_angstrom": 0.109, "dopants": {"Sc": {"effective_coordination_number": 4.92, "oxygen_bond_angstrom": 2.075, "share_of_its_oxygens_on_Si": 0.45, "share_of_its_oxygens_on_Hf": 0.5}, "Sr": {"effective_coordination_number": 4.84, "oxygen_bond_angstrom": 2.569, "share_of_its_oxygens_on_Si": 0.53, "share_of_its_oxygens_on_Hf": 0.53}}, "Si_O_Si_bridges": 42, "oxygens_on_one_Si": 12, "O_O_bonds": 0}, "structure_from_the_learned_potentials": {"cell_angstrom": [10.5, 10.5, 29.0], "elements": "O O O O O O O O O Si O O Si Si O Si Si Si O O O O O O O Si O O O O O Si O O O O O O O O O O Si Si Si O Si O O O Si O O O Si Si O O Si Si Si O Si O Si Si O O Si O Si Si O Hf O O O O O O O Hf Hf O O O Hf Hf O Hf O O O Hf Hf O Hf O O O Hf O O O O O O Hf O O O O Hf O O Hf O Hf Hf O O O O Hf O Hf O O O O O Hf O Hf Hf O Hf Hf O Hf O Hf O O O Sc O O Sc Sr Sc O O O Sc O Sr O Sr O O Sr", "tags": "100100010010101110101101110110001101111000110010000000101110111110110000222121121221112121122211111112121211212221111122122112111222221221222122111111111111111111", "positions_angstrom": [[10.223, 4.443, 14.721], [7.977, 2.748, 6.96], [0.426, 9.484, 7.542], [3.399, 10.018, 12.86], [2.584, 2.646, 5.833], [4.185, 0.449, 6.294], [9.515, 9.741, 5.356], [1.677, 5.786, 9.994], [2.039, 4.202, 7.859], [7.746, 1.691, 8.156], [9.142, 2.329, 13.582], [6.371, 1.012, 7.699], [2.627, 0.899, 9.546], [0.568, 9.525, 5.916], [7.413, 4.533, 14.889], [5.245, 4.915, 9.76], [1.72, 6.445, 11.449], [9.56, 9.828, 8.33], [6.645, 10.14, 10.177], [1.297, 8.131, 5.419], [8.52, 6.084, 10.273], [2.762, 2.047, 10.741], [8.597, 4.931, 5.719], [1.661, 10.346, 10.248], [7.507, 2.097, 9.726], [4.294, 2.406, 11.378], [0.085, 3.268, 6.331], [8.333, 6.879, 12.878], [5.279, 5.802, 11.153], [8.351, 9.051, 7.575], [9.152, 0.88, 8.16], [5.559, 10.349, 6.952], [3.828, 2.571, 12.899], [0.168, 6.827, 11.781], [2.138, 6.81, 7.594], [4.216, 0.558, 9.619], [9.638, 9.312, 9.845], [5.699, 1.538, 11.677], [0.09, 0.123, 12.778], [9.245, 4.48, 8.303], [2.243, 1.184, 7.985], [7.773, 6.522, 7.67], [9.126, 6.063, 11.801], [3.692, 8.67, 12.078], [9.147, 3.828, 6.794], [1.614, 5.299, 5.536], [5.826, 4.65, 15.088], [8.038, 7.598, 5.333], [1.598, 0.23, 5.583], [6.657, 4.666, 8.93], [1.607, 3.85, 6.341], [4.051, 5.562, 8.852], [10.165, 6.702, 6.699], [6.602, 9.758, 5.812], [7.035, 1.046, 10.869], [1.216, 6.734, 6.259], [2.802, 5.611, 12.344], [4.403, 7.519, 12.997], [5.167, 9.758, 9.696], [2.69, 1.112, 6.416], [4.438, 5.95, 12.541], [1.08, 3.046, 13.006], [9.12, 0.757, 13.204], [4.547, 8.694, 10.712], [10.118, 3.628, 13.346], [8.066, 5.465, 8.85], [4.788, 3.477, 10.297], [8.18, 0.654, 11.9], [8.619, 6.443, 6.297], [5.19, 9.317, 8.184], [2.451, 5.576, 8.607], [8.099, 9.102, 5.963], [5.5, 4.055, 21.85], [4.03, 7.556, 23.237], [2.734, 2.309, 23.612], [6.821, 5.857, 19.974], [5.177, 9.305, 23.663], [10.18, 2.172, 16.293], [7.064, 7.569, 17.844], [8.029, 4.057, 21.66], [7.191, 4.335, 17.809], [6.616, 5.805, 22.14], [1.366, 2.308, 22.137], [1.745, 0.442, 18.031], [5.672, 0.733, 18.64], [9.235, 9.2, 19.658], [1.367, 9.307, 22.135], [0.399, 5.658, 18.242], [10.428, 2.305, 23.664], [3.361, 0.833, 19.481], [4.356, 7.279, 18.289], [2.735, 9.31, 23.61], [2.733, 5.812, 23.611], [4.03, 0.555, 23.24], [8.184, 4.241, 19.573], [1.634, 2.313, 19.944], [3.073, 3.822, 19.518], [7.221, 2.417, 19.8], [1.698, 4.095, 17.736], [5.614, 5.991, 15.988], [5.561, 9.249, 17.93], [2.78, 7.557, 21.652], [3.985, 9.433, 19.286], [5.175, 5.805, 23.662], [4.276, 2.402, 20.302], [7.984, 5.808, 23.616], [6.715, 9.2, 20.024], [5.692, 2.629, 17.832], [0.25, 4.058, 21.85], [9.835, 3.698, 18.643], [0.251, 7.558, 21.849], [10.428, 9.307, 23.663], [9.281, 7.557, 23.242], [7.374, 2.047, 16.652], [9.592, 0.948, 18.551], [5.807, 5.97, 17.968], [9.568, 5.739, 16.824], [8.845, 0.547, 16.38], [4.029, 4.055, 23.24], [8.03, 0.557, 21.658], [7.556, 10.021, 17.556], [7.986, 2.309, 23.617], [8.031, 7.556, 21.658], [0.676, 2.209, 18.057], [1.986, 5.735, 19.9], [6.617, 2.307, 22.142], [1.556, 9.25, 20.08], [4.726, 4.417, 18.582], [4.737, 9.733, 16.258], [2.78, 0.558, 21.654], [5.502, 0.557, 21.85], [9.282, 0.556, 23.241], [0.251, 0.557, 21.846], [1.365, 5.809, 22.136], [2.754, 7.726, 19.51], [5.176, 2.306, 23.667], [6.618, 9.307, 22.14], [7.796, 0.404, 19.424], [5.504, 7.556, 21.849], [9.28, 4.056, 23.244], [7.986, 9.31, 23.615], [8.111, 7.614, 19.604], [2.777, 4.057, 21.656], [10.427, 5.807, 23.665], [2.233, 8.014, 11.567], [2.061, 1.323, 12.911], [2.51, 1.274, 14.788], [1.291, 7.556, 18.069], [8.82, 3.849, 16.189], [2.399, 3.629, 15.133], [0.402, 9.262, 11.239], [9.507, 4.512, 12.119], [9.445, 6.052, 19.628], [4.981, 4.99, 13.702], [0.288, 9.533, 18.475], [5.097, 3.347, 15.784], [8.263, 7.035, 15.201], [8.414, 0.012, 14.458], [2.276, 9.753, 15.902], [10.275, 9.601, 16.519], [3.61, 2.211, 17.908], [5.086, 1.017, 14.491]]}, "structure_after_r2SCAN": {"cell_angstrom": [10.5, 10.5, 29.0], "elements": "O O O O O O O O O Si O O Si Si O Si Si Si O O O O O O O Si O O O O O Si O O O O O O O O O O Si Si Si O Si O O O Si O O O Si Si O O Si Si Si O Si O Si Si O O Si O Si Si O Hf O O O O O O O Hf Hf O O O Hf Hf O Hf O O O Hf Hf O Hf O O O Hf O O O O O O Hf O O O O Hf O O Hf O Hf Hf O O O O Hf O Hf O O O O O Hf O Hf Hf O Hf Hf O Hf O Hf O O O Sc O O Sc Sr Sc O O O Sc O Sr O Sr O O Sr", "tags": "100100010010101110101101110110001101111000110010000000101110111110110000222121121221112121122211111112121211212221111122122112111222221221222122111111111111111111", "positions_angstrom": [[10.211, 4.552, 14.661], [7.977, 2.748, 6.96], [0.426, 9.484, 7.542], [3.331, 10.096, 12.789], [2.584, 2.646, 5.833], [4.185, 0.449, 6.294], [9.515, 9.741, 5.356], [1.649, 5.816, 9.972], [2.039, 4.202, 7.859], [7.746, 1.691, 8.156], [9.094, 2.402, 13.563], [6.371, 1.012, 7.699], [2.603, 0.92, 9.552], [0.568, 9.525, 5.916], [7.359, 4.771, 14.841], [5.251, 4.934, 9.752], [1.676, 6.478, 11.426], [9.56, 9.828, 8.33], [6.605, 10.16, 10.196], [1.297, 8.131, 5.419], [8.498, 6.137, 10.246], [2.75, 2.103, 10.7], [8.597, 4.931, 5.719], [1.603, 10.416, 10.277], [7.486, 2.116, 9.711], [4.277, 2.448, 11.355], [0.085, 3.268, 6.331], [8.297, 7.039, 12.816], [5.271, 5.846, 11.122], [8.351, 9.051, 7.575], [9.152, 0.88, 8.16], [5.559, 10.349, 6.952], [3.784, 2.664, 12.854], [0.132, 6.83, 11.775], [2.138, 6.81, 7.594], [4.186, 0.562, 9.618], [9.622, 9.308, 9.841], [5.675, 1.576, 11.677], [0.038, 0.176, 12.812], [9.245, 4.48, 8.303], [2.243, 1.184, 7.985], [7.773, 6.522, 7.67], [9.065, 6.139, 11.788], [3.626, 8.731, 12.044], [9.147, 3.828, 6.794], [1.614, 5.299, 5.536], [5.774, 4.851, 15.043], [8.038, 7.598, 5.333], [1.598, 0.23, 5.583], [6.657, 4.666, 8.93], [1.607, 3.85, 6.341], [4.051, 5.562, 8.852], [10.165, 6.702, 6.699], [6.602, 9.758, 5.812], [7.002, 1.076, 10.859], [1.216, 6.734, 6.259], [2.779, 5.663, 12.304], [4.353, 7.587, 12.958], [5.139, 9.767, 9.693], [2.69, 1.112, 6.416], [4.404, 6.024, 12.486], [1.006, 3.141, 12.902], [9.064, 0.831, 13.188], [4.478, 8.703, 10.675], [10.057, 3.711, 13.308], [8.066, 5.465, 8.85], [4.795, 3.495, 10.272], [8.187, 0.702, 11.847], [8.619, 6.443, 6.297], [5.19, 9.317, 8.184], [2.451, 5.576, 8.607], [8.099, 9.102, 5.963], [5.357, 4.391, 21.739], [3.888, 7.891, 23.126], [2.592, 2.644, 23.502], [6.685, 6.191, 19.865], [5.034, 9.641, 23.552], [10.102, 2.409, 16.21], [6.937, 7.873, 17.729], [7.887, 4.392, 21.549], [7.071, 4.673, 17.714], [6.474, 6.141, 22.03], [1.223, 2.644, 22.027], [1.622, 0.763, 17.938], [5.537, 1.042, 18.532], [9.093, 9.526, 19.574], [1.225, 9.643, 22.024], [0.277, 5.995, 18.105], [10.286, 2.641, 23.553], [3.22, 1.157, 19.384], [4.235, 7.594, 18.204], [2.593, 9.646, 23.499], [2.591, 6.147, 23.5], [3.888, 0.891, 23.129], [8.054, 4.584, 19.461], [1.488, 2.648, 19.851], [2.931, 4.155, 19.41], [7.083, 2.756, 19.691], [1.563, 4.412, 17.642], [5.508, 6.227, 15.879], [5.441, 9.541, 17.854], [2.638, 7.893, 21.542], [3.839, 9.753, 19.174], [5.032, 6.14, 23.552], [4.148, 2.732, 20.185], [7.842, 6.144, 23.506], [6.57, 9.52, 19.913], [5.572, 2.944, 17.786], [0.107, 4.394, 21.74], [9.665, 4.033, 18.448], [0.108, 7.893, 21.739], [10.286, 9.643, 23.552], [9.138, 7.892, 23.132], [7.321, 2.35, 16.638], [9.468, 1.263, 18.482], [5.672, 6.28, 17.864], [9.495, 6.086, 16.654], [8.729, 0.833, 16.302], [3.886, 4.39, 23.13], [7.888, 0.893, 21.547], [7.432, 10.316, 17.47], [7.844, 2.644, 23.507], [7.889, 7.892, 21.548], [0.543, 2.518, 17.974], [1.833, 6.068, 19.792], [6.475, 2.643, 22.032], [1.43, 9.575, 19.98], [4.598, 4.744, 18.504], [4.621, 9.96, 16.172], [2.637, 0.893, 21.543], [5.36, 0.893, 21.74], [9.14, 0.891, 23.13], [0.109, 0.893, 21.736], [1.223, 6.144, 22.026], [2.625, 8.051, 19.406], [5.034, 2.642, 23.556], [6.476, 9.642, 22.029], [7.653, 0.735, 19.314], [5.362, 7.892, 21.739], [9.138, 4.392, 23.133], [7.843, 9.645, 23.505], [7.972, 7.945, 19.499], [2.635, 4.393, 21.545], [10.285, 6.143, 23.554], [2.168, 8.057, 11.55], [2.0, 1.419, 12.841], [2.445, 1.404, 14.711], [1.189, 7.895, 17.945], [8.763, 4.132, 16.15], [2.325, 3.759, 15.072], [0.353, 9.31, 11.263], [9.358, 4.575, 12.115], [9.305, 6.384, 19.472], [4.945, 5.072, 13.642], [0.157, 9.862, 18.407], [5.042, 3.568, 15.759], [8.066, 7.361, 15.126], [8.278, 0.131, 14.423], [2.143, 9.921, 15.87], [10.148, 9.887, 16.465], [3.464, 2.553, 17.814], [5.017, 1.186, 14.462]]}, "run_times": ["melt and quench of 2 cells with the learned potential PET-MAD, 64 runs (162 atoms): 1,805 to 4,701 s each on 4 vCPUs (AMD EPYC, Intel Xeon).", "r²SCAN relaxation, 128 runs (162 atoms): 118 to 1,779 s each on 16 vCPUs (AMD EPYC, Intel Xeon).", "HSE06 single point, 4 runs (162 atoms): 430 to 992 s each on 16 vCPUs (AMD EPYC, Intel Xeon)."]}